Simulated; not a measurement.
{"formula": "PbTiO3", "space_group": "P4mm", "property": "a dopant's or impurity's charge states, levels and formation energy", "of": {"defect": "Hf on Ti's site"}, "series": ["Guests on Ti's site in PbTiO3 (P4mm)", "Hf on Ti's site in different crystals"], "results": {"r²SCAN": {"method": {"name": "r²SCAN supercell at one k-point, searched from several starting structures in PBEsol, corrected for its size, and set against HSE06's band edges, with the energies of the states that are stable or nearly so from a larger supercell of 115 atoms", "program": "VASP 6.6.1 for the supercells and the alignment of the band edges, and our DFT code for the host's permittivities, gap in HSE06 and competing phases, with our own scripts for the search, the relaxations and the size correction", "known_error": "As it's run here, against 33 measured levels of 4d and 5d metals on a site (21 in Si or Ge), this method was 0.18 eV off on average, or 14% of the gap (35% at worst), and mostly too high, where guessing mid-gap is 26% off. Any that it didn't find in the gap (5) count as at its edge. That passed our mark. The tests of the method as it's run here weren't blind: the calculation, and our rules for which values count, were refined after results on those cases had been seen, though nothing was fitted to them. Formation energies were checked only for 8 interstitial 3d metals in Si, and were 0.43 eV (16%) from measured ones on average, and mostly too low.", "formation_energies": "They are VASP's, all raised by 0.37 eV, which is our DFT code's difference from it on single points at a charge of 0, each with its own elements. That is because VASP's PAW files here are lighter. The codes' difference can change with the guest's valence and bonds, so at another charge most of that shift may not apply."}, "values": {"host_band_gap_in_HSE06_eV": 3.06, "stable_charges": [0], "transition_levels": [], "formation_energy_with_fermi_level_at_valence_band_top_eV": {"0": 0.35}, "formation_energy_with_fermi_level_in_mid_gap_eV": 0.35, "growth_for_these_energies": {"favours_the_defect": "most", "chemical_potentials_from_elements_at_0_K_eV": {"Hf": -6.42, "Ti": -5.26}, "in_equilibrium_with": ["solid PbO from the Materials Project", "solid HfO₂ from the Materials Project"]}}, "bader_charges": {"method": "Bader's partition of r²SCAN's density in our DFT code, on VASP's structures and spins, in units of e. They are usually much smaller than formal charges.", "by_the_cell's_charge": {"0": {"guest": 2.64, "atom_that_it_replaces": 2.28, "nearest_neighbours": [{"element": "O", "count": 5, "mean_charge": -1.31, "in_the_perfect_crystal": -1.25}]}}}, "second_code": {"method": "Our DFT code repeated the stable states in r²SCAN as single points on VASP's structures and spins, with its own PAW files and its own energies of the elements. It then searched each for a lower electronic state, with the spin free and the atoms held. The structures, the band edges, any change in a larger supercell and any hydrogen-like estimate are taken from the first calculation, so those aren't checked.", "formation_energy_from_the_elements_in_mid_gap": {"dft_eV": -0.81, "difference_as_percent": 31.3}, "search_by_charge": {"0": "It found no state more than 0.05 eV lower."}}}, "HSE06": {"method": {"name": "HSE06 supercell at one k-point, with the atoms relaxed from where r²SCAN left them after a search in PBEsol, and corrected for its size, with r²SCAN's changes of energy in a larger supercell of 115 atoms", "program": "Our DFT code, after the semilocal runs in VASP 6.6.1, with our own scripts for the search, the relaxations and the size correction", "known_error": "As it's run here, against 33 measured levels of 4d and 5d metals on a site (21 in Si or Ge), this method was 0.12 eV off on average, or 10% of the gap (32% at worst), and mostly too high, where guessing mid-gap is 26% off. Any that it didn't find in the gap (6) count as at its edge. That passed our mark. The tests of the method as it's run here weren't blind: the calculation, and our rules for which values count, were refined after results on those cases had been seen, though nothing was fitted to them."}, "values": {"host_band_gap_eV": 3.12, "stable_charges": [0], "transition_levels": []}}, "DD-RSH-CAM": {"method": {"name": "DD-RSH-CAM supercell at one k-point, with the atoms relaxed from where r²SCAN left them after a search in PBEsol, and corrected for its size, with r²SCAN's changes of energy in a larger supercell of 115 atoms", "program": "Our DFT code, after the semilocal runs in VASP 6.6.1, with our own scripts for the search, the relaxations and the size correction", "known_error": "As it's run here, against 31 measured levels of 4d and 5d metals on a site (21 in Si or Ge), this method was 0.17 eV off on average, or 13% of the gap (32% at worst), and mostly too high, where guessing mid-gap is 25% off. Any that it didn't find in the gap (6) count as at its edge. That passed our mark. It gave no value for 2 more. The tests of the method as it's run here weren't blind: the calculation, and our rules for which values count, were refined after results on those cases had been seen, though nothing was fitted to them."}, "values": {"host_band_gap_eV": 3.86, "stable_charges": [0], "transition_levels": []}}}, "formation_energy_from_the_elements_in_mid_gap": {"about": "The guest comes from its element at 0 K, and any atom that it replaces returns to its own, so no compound limits their chemical potentials. The Fermi level is in the middle of HSE06's gap, and each method has its own lowest charge there. The elements have r²SCAN's structures and magnetic orders in each method, but for weak moments and moves worth under 0.05 eV, and any change that r²SCAN found in a larger supercell is added in each. Unless it's noted otherwise, the r²SCAN and rev-vdW-DF2 values are VASP's, shifted by our DFT code's difference from it on single points in r²SCAN. The HSE06 value comes from the same code and supercells as its levels, with no dispersion forces. The rev-vdW-DF2 value comes from single points in VASP on r²SCAN's structures and spins, at each charge within 0.5 eV of the lowest in r²SCAN. HSE06's and rev-vdW-DF2's formation energies haven't been checked against measurements. HSE06's value rests on elemental Hf and Ti, and a hybrid is poorly suited to a metal with partly filled d bands. The shift of VASP's values is 0.37 eV upwards.", "r²SCAN": {"program": "VASP, shifted towards our DFT code", "charge": 0, "energy_eV": -0.81}, "HSE06": {"program": "our DFT code", "charge": 0, "energy_eV": -0.7, "by_charge_with_fermi_level_at_valence_band_top_eV": {"0": -0.7}}, "rev-vdW-DF2": {"program": "VASP, shifted towards our DFT code", "charge": 0, "energy_eV": -0.66}, "agreement": {"on_the_sign": "they agree", "spread_eV": 0.15, "spread_as_percent_of_the_mean_size": 21}}, "explaining_quantities": {"about": "These are for the first supercell, and the charges that came out stable, except those whose energy is only an estimate. Each functional relaxes from the last one's structure, and stops once it's predicted to gain under 8 meV more (16 in r²SCAN, after its first step), so distances may be a few hundredths of an Å off its own minimum, or still the last one's. One k-point can split bonds that should be equal, by as much as 6% for a soft centre in a narrow gap, and so a splitting of that size doesn't show a real distortion. A guest's move off its site may be false too. Orbitals are Kohn–Sham ones at the supercell's one k-point, which misses the band edges, and count from that functional's own valence-band top with no correction for the cell's charge, so they aren't transition levels. The nearest atoms needn't all be bonded.", "host_band_edges_on_r²SCAN's_structure_with_the_mean_potentials_aligned": {"r²SCAN": {"valence_band_top_eV": 0.0, "conduction_band_bottom_eV": 2.14}, "HSE06": {"valence_band_top_eV": -0.37, "conduction_band_bottom_eV": 2.69}}, "host_static_permittivity_in_r²SCAN_principal_values": [16.8, 52.2, 52.2], "r²SCAN": {"moments_and_shares": "within VASP's atomic spheres", "nearest_atoms_of_the_replaced_atom_Å": {"O": [1.76, 1.97, 1.97, 1.97, 1.97]}, "by_charge": {"0": {"no_atom_moved_in_this_functional": true, "nearest_atoms_Å": {"O": [1.93, 2.05, 2.05, 2.05, 2.05]}, "guest_off_its_site_Å": 0.05, "largest_move_of_a_host_atom_Å": 0.13, "the_cell's_moment_μB": 0, "highest_filled_orbital": {"eV": -0.52, "percent_on_the_guest": 0}, "lowest_empty_orbital": {"eV": 2.18, "percent_on_the_guest": 1}}}}, "HSE06": {"moments_and_shares": "Hirshfeld's and Voronoi's, in our DFT code", "nearest_atoms_of_the_replaced_atom_Å": {"O": [1.72, 1.98, 1.98, 1.98, 1.98]}, "by_charge": {"0": {"nearest_atoms_Å": {"O": [1.92, 2.06, 2.06, 2.06, 2.06]}, "guest_off_its_site_Å": 0.04, "largest_move_of_a_host_atom_Å": 0.17, "the_cell's_moment_μB": 0, "highest_filled_orbital": {"eV": -0.55, "percent_on_the_guest": 0}, "lowest_empty_orbital": {"eV": 3.18, "percent_on_the_guest": 1}}}}, "DD-RSH-CAM": {"moments_and_shares": "Hirshfeld's and Voronoi's, in our DFT code", "nearest_atoms_of_the_replaced_atom_Å": {"O": [1.71, 1.98, 1.98, 1.98, 1.98]}, "by_charge": {"0": {"nearest_atoms_Å": {"O": [1.91, 2.06, 2.06, 2.06, 2.06]}, "guest_off_its_site_Å": 0.03, "largest_move_of_a_host_atom_Å": 0.18, "the_cell's_moment_μB": 0, "highest_filled_orbital": {"eV": -0.54, "percent_on_the_guest": 0}, "lowest_empty_orbital": {"eV": 3.92, "percent_on_the_guest": 1}}}}}, "structure": {"host": {"relaxed_in": "r²SCAN", "relaxed_by": "our DFT code", "cell": {"a": 3.842, "c": 4.483}, "sites": [["Pb", "1a", 0, 0, 0], ["Ti", "1b", 0.5, 0.5, 0.4515], ["O", "1b", 0.5, 0.5, 0.8398], ["O", "2c", 0.5, 0, 0.3487]], "starting_structure": "a measured one from the Crystallography Open Database"}, "defect_in_r²SCAN": {"supercell_vectors_Å": [[7.685, -3.842, 4.483], [3.842, 7.685, -4.483], [-3.842, 7.685, 4.483]], "the_16_nearest_atoms_from_the_guest_by_charge_Å": {"0": [["O", -0.01, 0.0, 1.93], ["O", 0.0, 2.0, -0.45], ["O", -2.0, 0.0, -0.45], ["O", 0.0, -2.0, -0.45], ["O", 2.0, 0.0, -0.45], ["O", 0.0, 0.0, -2.58], ["Pb", 1.97, 1.97, -2.02], ["Pb", 1.98, -1.97, -2.01], ["Pb", -1.97, 1.98, -2.01], ["Pb", -1.98, -1.98, -2.02], ["Pb", -1.92, -1.89, 2.49], ["Pb", 1.9, -1.91, 2.49], ["Pb", -1.91, 1.9, 2.5], ["Pb", 1.92, 1.93, 2.53], ["Ti", 0.0, -3.87, 0.03], ["Ti", 0.01, 3.87, 0.04]]}}}, "notes": {"on all the methods": ["Charges from +2 to −2 were calculated, in a supercell of 60 atoms whose images lie 9.7 Å apart. There, at one mean-value k-point, away from Γ, VASP relaxed 23 defect structures with PBEsol, and then, with r²SCAN, the best at each charge that the defect held. A relaxation stops, often at its first step in the second functional, once it is predicted to gain under 4 meV more in the first or 8 meV in the second (16 after its first step), and that gain is counted. One that runs out of steps may have up to 50 meV left. The size correction (after Kumagai and Oba) uses a static permittivity of 17 to 52 by axis. Of the structures in PBEsol, 4 began from random distortions, at a charge of 0. Where PBEsol left other forms near the best there, the lowest few were relaxed in r²SCAN too. That stage found no clearly lower state that is counted.", "An electron that might trap itself beside it wasn't sought.", "Only the nearest neighbours are listed, so longer bonds may be left out.", "Every value leaves out spin–orbit coupling, which in r²SCAN narrows the host's gap by 0.02 eV (1%). It is strong in the 5d shell of Hf, so any level or spin that involves that shell is less sure.", "The host was relaxed with its symmetry kept. On a coarser k-mesh that both codes took, VASP's gap with the supercell's PAW files differs from our DFT code's in HSE06 by −0.065 eV (−2.1%), and in DD-RSH-CAM by −0.062 eV (−1.7%). The conduction-band bottom is set by our DFT code's gap, so depths below it from VASP's cells would change by as much against VASP's own.", "DD-RSH-CAM's share of exact exchange comes from the electronic permittivity in r²SCAN, and wasn't made self-consistent. Fitted to the screening in the random-phase approximation on r²SCAN's bands, its inverse range is 1.40 Å⁻¹.", "The search can still miss a lower structure. In 91 settled defects of a random sample, twelve further random starting structures at each charge that they held lowered the least energy at some Fermi level by over 0.1 eV in 11, in r²SCAN's first supercell. The median of those falls was 0.4 eV (17% of the gap), and the largest 1.9 eV. Counting unstable charges too, 27 of 424 states fell by over 0.1 eV. This record's values include no such further random structures.", "To scale any error here, 0.1 eV is 3.3% of this crystal's gap in HSE06. The tests and other runs of ours that the methods' notes cite mostly used earlier builds of the programs."], "on r²SCAN": ["Aligned by the mean electrostatic potential, HSE06's valence-band top lies 0.37 eV below r²SCAN's, and its conduction-band bottom 0.55 eV above r²SCAN's, whose gap is 2.14 eV with the supercell's settings. Unless it is said below, a deep level stays put while those edges move, so its depth changes by that edge's shift.", "With r²SCAN, VASP also relaxed the states that are stable or nearly so in a larger supercell, of 115 atoms whose images lie 12.2 Å apart, and corrected them likewise. That changed their energies by 0.00 eV at 0. The results include those changes, while the structures are the first cell's. Any other charge takes the change of the nearest one that was repeated. Counting from the valence-band top, the first cell alone gave no level in the gap.", "The defect is neutral at every Fermi level, with no level in the gap.", "At a charge of 0, it has 5 O at 1.93 to 2.05 Å, where Ti had 5 O at 1.74 to 1.98 Å.", "Where Hf has a partly filled d or f shell, its levels are less sure, since r²SCAN misplaces such a shell.", "With the Fermi level at the valence-band top, the formation energy is 1.82 eV at a charge of +2. By these runs that charge is never stable, and in a larger cell the defect may not keep it.", "O₂ is taken as no richer than at 1000 K and 1 bar, and all else is at 0 K.", "In such a compound of Pb and Ti, HSE06's gap may be too wide as well as too narrow, and the levels' depths err with it. The edges' error also passes into the formation energies of charged states, and of those with a shallow or localised carrier.", "The chemical potentials rest on energies at 0 K in r²SCAN, by our DFT code, of the elements, the host and any competing phases, each relaxed within its symmetry and searched for lower magnetic states in small cells. Those phases were picked from lists of known and predicted crystals by earlier calculations and learned potentials' estimates, so one may have been missed. Unmeasured cells that seem to be only the host with a little of the guest weren't counted.", "The formation energy depends only on the difference between the two chemical potentials, and other pairs may give the same."], "on HSE06": ["Our DFT code then relaxed the perfect cell and two of the defect's structures in HSE06, on the same lattice. The perfect cell's atoms moved by up to 0.04 Å, which gained 0.22 eV, and the defect's structures were given the same moves beforehand. The valence-band top and the gap of 3.12 eV are HSE06's by our DFT code for the crystal's own cell, whose atoms were relaxed likewise, but on a k-mesh and with its symmetry kept. That widened the gap by 0.06 eV.", "At each structure's end our DFT code searched for a lower electronic state, with the net spin free. The atoms were held in that search, so it can miss a state that is lower only once they have moved. For the states that count it found none more than 0.03 eV lower.", "With r²SCAN, VASP also relaxed the states that are stable or nearly so in a larger supercell, of 115 atoms whose images lie 12.2 Å apart, and corrected them likewise. That changed their energies by 0.00 eV at 0. HSE06 wasn't run in that cell, and its energies at those charges are given the same changes. Any other charge takes the change of the nearest one that was repeated.", "The defect is neutral at every Fermi level, with no level found in the gap. No positive state was found to be stable in the gap. No negative state was found to be stable in the gap.", "Counting from the valence-band top, the study from r²SCAN's energies, in HSE06's gap of 3.06 eV on r²SCAN's structure, has no level in the gap.", "At a charge of 0, it has 5 O at 1.92 to 2.06 Å, where Ti had 5 O at 1.70 to 1.98 Å.", "The defect's own relaxation in HSE06 gained 0.05 eV at +2 and 0.02 eV at 0.", "Where Hf has a partly filled d or f shell, its levels are less sure, since its starting structures and spins come from semilocal functionals, and a hybrid too can misplace such a shell.", "In such a compound of Pb and Ti, HSE06's gap may be too wide as well as too narrow, and the levels' depths err with it."], "on DD-RSH-CAM": ["Our DFT code then relaxed the perfect cell and two of the defect's structures in DD-RSH-CAM, on the same lattice. The perfect cell's atoms moved by up to 0.05 Å, which gained 0.43 eV, and the defect's structures were given the same moves beforehand. The valence-band top and the gap of 3.86 eV are DD-RSH-CAM's by our DFT code for the crystal's own cell, whose atoms were relaxed likewise, but on a k-mesh and with its symmetry kept. That widened the gap by 0.10 eV. DD-RSH-CAM's share of exact exchange falls from 100% at short range to 17% at long range, which is the inverse of the crystal's electronic permittivity, and is half way between at 0.3 Å. Where a band edge is made of d levels whose shell isn't full, DD-RSH-CAM's gap can be far too wide: by 1 to 3 eV in the monoxides from MnO to NiO (Liu et al., 2020, J. Phys.: Condens. Matter 32, 015502). In our tests it is 0.7 eV too wide in TiO₂, whose shell is empty, and in LiCoO₂, whose cobalt has no moment, it is 6.5 eV where HSE06 gives 4.2.", "At each structure's end our DFT code searched for a lower electronic state, with the net spin free. The atoms were held in that search, so it can miss a state that is lower only once they have moved. For the states that count it found none more than 0.03 eV lower.", "With r²SCAN, VASP also relaxed the states that are stable or nearly so in a larger supercell, of 115 atoms whose images lie 12.2 Å apart, and corrected them likewise. That changed their energies by 0.00 eV at 0. DD-RSH-CAM wasn't run in that cell, and its energies at those charges are given the same changes. Any other charge takes the change of the nearest one that was repeated.", "The defect is neutral at every Fermi level, with no level found in the gap. No positive state was found to be stable in the gap (though the crossing (+2/0) lies only 0.24 eV inside the valence band). No negative state was found to be stable in the gap.", "Counting from the valence-band top, the study from r²SCAN's energies, in HSE06's gap of 3.1 eV, has no level in the gap.", "At a charge of 0, it has 5 O at 1.91 to 2.06 Å, where Ti had 5 O at 1.69 to 1.98 Å.", "At a charge of +2 it can rearrange, but the best such structure that was found misses being stable by 0.48 eV where it comes nearest: it has 6 O at 1.94 to 2.12 Å, where Ti had 5 O at 1.69 to 1.98 Å, and lies 0.6 Å off the site, and one O atom has moved 1.3 Å off its site, and two O have formed a bond of 1.45 Å.", "The defect's own relaxation in DD-RSH-CAM gained 0.09 eV at +2 and 0.03 eV at 0.", "Where Hf has a partly filled d or f shell, its levels are less sure, since its starting structures and spins come from semilocal functionals, and a hybrid too can misplace such a shell."]}, "run_times": ["HSE06 single point, with a search for lower states, in our DFT code (60 atoms): 396 s on 8 vCPUs (AMD EPYC).", "HSE06 relaxation, with a search for lower states, in our DFT code, 3 runs (60 atoms): 192 to 480 s each on 8 vCPUs (AMD EPYC, Intel Xeon).", "HSE06 band edges of the host in our DFT code (5 atoms): 8 s on 16 vCPUs (AMD EPYC).", "HSE06 relaxation of the host's own cell in our DFT code (5 atoms): 46 s on 8 vCPUs (Intel Xeon).", "HSE06 band edges of the host in our DFT code (5 atoms): 23 s on 8 vCPUs (Intel Xeon).", "DD-RSH-CAM single point, with a search for lower states, in our DFT code (60 atoms): 433 s on 8 vCPUs (AMD EPYC).", "DD-RSH-CAM relaxation, with a search for lower states, in our DFT code, 3 runs (60 atoms): 430 to 765 s each on 8 vCPUs (AMD EPYC, Intel Xeon).", "DD-RSH-CAM band edges of the host in our DFT code (5 atoms): 13 s on 16 vCPUs (AMD EPYC).", "DD-RSH-CAM relaxation of the host's own cell in our DFT code (5 atoms): 74 s on 8 vCPUs (Intel Xeon).", "DD-RSH-CAM band edges of the host in our DFT code (5 atoms): 29 s on 8 vCPUs (AMD EPYC).", "HSE06 single point of a reference in our DFT code, 2 runs (2 atoms): 37 to 61 s each on 8 vCPUs (AMD EPYC).", "r²SCAN single point, with a search for lower states, in our DFT code, 2 runs (60 atoms): 57 to 165 s each on 8 vCPUs (Intel Xeon).", "r²SCAN single point of a reference in our DFT code, 2 runs (2 atoms): 6 to 7 s each on 8 vCPUs (AMD EPYC)."]}